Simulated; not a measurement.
{"formula": "BaLuGe4N7", "space_group": "P6_3mc", "property": "relaxed structure and formation energy", "method": {"name": "r²SCAN", "program": "dft", "known_error": "On compounds other than oxides and halides in our tests, it missed measured formation enthalpies by 0.06 eV per atom and volumes by 1.6% on average. Its competing phases and elements may have used any of our builds. Put on one zero, their energies agreed within 0.13 meV per atom in nine of ten, but about one magnetic run in fifty ended in another state."}, "notes": ["A learned potential took the relaxation's first steps, and DFT finished it. No distortion of lower symmetry was looked for, except any that an order of spins or orbitals brings, so the crystal may be unstable against one.", "The hull is built from a list of measured and predicted phases of these elements, in the same method. Most of those were relaxed by a learned potential and then loosely by DFT, which in a few left the potential's cell as it was.", "A label such as Ge1 counts that element's sites, in the structure's order.", "The formation energy is relative to bcc Ba, hcp Lu (ferromagnetic in r²SCAN, unlike the real metal; the moments lower that metal by about 25 meV per Lu atom), diamond Ge and N₂ molecules.", "Our list of phases has no other structure of this formula, so none was compared.", "The gap in r²SCAN is typically 20 to 30% too narrow, by our tests."], "structure": {"cell": {"a": 6.245, "c": 10.192}, "sites": [["Ba", "2b", "1/3", "2/3", 0], ["Lu", "2b", "1/3", "2/3", 0.3733], ["Ge", "2a", 0, 0, 0.4476], ["Ge", "6c", 0.1735, 0.8265, 0.6836], ["N", "2a", 0, 0, 0.2555], ["N", "6c", 0.1597, 0.8403, 0.5043], ["N", "6c", 0.4947, 0.5053, 0.7425]], "relaxed_in": "r²SCAN", "before_relaxation": {"source": "a guess, made by putting other elements into another crystal's structure, and relaxing or resizing it with learned potentials", "space_group": "P6_3mc", "cell": {"a": 6.237, "c": 10.15}, "sites": [["Ba", "2b", "1/3", "2/3", 0], ["Lu", "2b", "1/3", "2/3", 0.3729], ["Ge", "2a", 0, 0, 0.4461], ["Ge", "6c", 0.1736, 0.8264, 0.6826], ["N", "2a", 0, 0, 0.2538], ["N", "6c", 0.1594, 0.8406, 0.5031], ["N", "6c", 0.4945, 0.5055, 0.7415]]}}, "values": {"formation_energy_eV_per_atom": -0.73, "energy_above_hull_meV_per_atom": 0, "cohesive_energy_eV_per_atom": 4.99, "band_gap_eV": 2.11, "gap_is_direct": true, "least_direct_gap_eV": 2.11, "density_g_per_cm3": 6.76, "volume_Å3_per_atom": 13.24, "magnetic_order": "none", "dimensions_of_bonding": 3, "is_polar": true, "nearest_neighbours_Å": {"Ge–N": 1.82, "Lu–N": 2.29, "Ba–N": 3.09}, "neighbours": {"Ba": "12 N (3 at 3.09, 6 at 3.12 and 3 at 3.15 Å) [BaN₁₂ anticuboctahedron]", "Lu": "6 N (3 at 2.29 and 3 at 2.30 Å) [LuN₆ octahedron]", "Ge1": "4 N (3 at 1.82 and 1 at 1.96 Å) [GeN₄ tetrahedron]", "Ge2": "4 N (1 at 1.83, 2 at 1.84 and 1 at 2.01 Å) [GeN₄ tetrahedron]", "N1": "4 Ge (1 at 1.96 and 3 at 2.01 Å)", "N2 and N3": "2 Ge at 1.82 to 1.84 Å (109 to 113° apart), 1 Lu at 2.29 to 2.30 Å and 2 Ba at 3.09 to 3.15 Å"}, "shortest_distances_of_other_pairs_Å": {"Ge–Ge": 3.0, "Lu–Ge": 3.6, "Ba–Ge": 3.64, "Ba–Lu": 3.8}, "lowest_mixture_of_other_formulas": [{"formula": "BaGe6N8", "space_group": "Imm2", "share_of_atoms": 0.494, "formation_energy_eV_per_atom": -0.357, "structure_is_by_analogy": true}, {"formula": "Ba2Ge5N8", "space_group": "Pmn2_1", "share_of_atoms": 0.33, "formation_energy_eV_per_atom": -0.498, "structure_is_by_analogy": true}, {"formula": "LuN", "space_group": "Fm-3m", "share_of_atoms": 0.154, "formation_energy_eV_per_atom": -2.068, "structure_is_from": "the Materials Project"}, {"formula": "N2", "space_group": "Pa-3", "share_of_atoms": 0.022, "formation_energy_eV_per_atom": -0.016, "structure_is_from": "the Materials Project"}], "energy_above_that_mixture_meV_per_atom": -71}, "notes_on_the_results": {"notes": ["Through its 12 N, Ba shares faces with 4 Lu, edges with 12 Ge, and corners with 12 Ba. Through its 6 N, Lu shares faces with 4 Ba, and corners with 12 Ge. Through its 4 N, each Ge shares edges with 3 Ba, and corners with 3 Lu and 6 Ge (Ge–N–Ge 108 to 113°).", "The relaxed crystal is itself among the listed phases, one built by analogy with a form of BaYSi₄N₇.", "No moments survive from a start with parallel spins.", "The band gap is direct, at Γ. The valence bands are as high at M, to within 0.01 eV."]}, "run_times": {"relaxation_and_ground_state": ["The learned potential PET-MAD, first guess at the structure, which DFT may not use (26 atoms): 12 s on 4 vCPUs (AMD EPYC).", "r²SCAN single point, 2 runs (26 atoms): 53 s (48 k-points, spin-polarised) and 69 s (144 k-points) on 4 vCPUs (Intel Xeon).", "r²SCAN relaxation (26 atoms, 48 k-points, 5 steps): 11 s on 16 vCPUs (Intel Xeon).", "r²SCAN single point with band energies (26 atoms, 48 k-points, bands at 39 k-points): 21 s on 16 vCPUs (AMD EPYC).", "r²SCAN single point with band energies (26 atoms, 48 k-points, bands at 18 k-points): 57 s on 4 vCPUs (Intel Xeon).", "Together these used 21 vCPU-minutes."]}}